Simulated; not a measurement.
{"material": "rutile TiO₂ with 2 Al for Ti and 1 O vacancy in 12 formula units, in the lowest arrangement found, stress-free", "wanted": "its energy against competing phases", "series": ["rutile TiO₂ with n times 2 Al for Ti and 1 O vacancy, in the lowest arrangement found, stress-free: the share changes", "rutile TiO₂ with 2 M for Ti and 1 O vacancy in 12 formula units, in the lowest arrangement found, stress-free: M changes"], "method": "Plane-wave PAW DFT in VASP 6.6.1 (a patched build, r10), at 0 K and without spin, in a neutral periodic cell, Ti₁₀Al₂O₂₃. It has a cutoff of 600 eV, mostly the GW potentials, a correction for Pulay stress, and 8 k-points, moved a quarter of a step off Γ. The learned potential PET-MAD relaxed all 38 distinct arrangements of the added and missing atoms. It then searched for distortions from 212 shaken starts, and PBEsol relaxed its lowest 5 minima and went on from the lowest. The arrangements had two searches, of which the second and longer favoured symmetric ones, and replaced the first only if PBEsol put it 3 meV per formula unit lower. Each functional relaxed the atoms and the lattice itself, and went on downhill wherever a vibration at Γ was unstable, alone or with a strain, whose stiffness was taken from the learned potential. So only distortions with this cell's period were tried. Each other phase has its own search and relaxations, in a cell and on a k-mesh of its own. The α-PbO₂-type and corundum cells had no test of their vibrations in DFT. HSE06's energies are for the r²SCAN+rVV10 structures, as PBEsol's on a fine k-mesh plus the hybrid's change from it on a coarse one.", "definitions": "A formula unit is that of the undoped host, TiO₂, with its share of any added or missing atoms. Energies have no zero-point or thermal part, and no surfaces. A cell's framework is the bonds of the cations on Ti's sites, up to 1.3 times each one's mean length. The cell counts as its phase while it keeps most of the ideal framework's bonds, gains few others, and keeps roughly its shape, so it may be tilted, distorted, or rebuilt around a dopant. Coordinations are Hoppe's effective ones. Other compounds of these elements, which weren't tried, may lie lower.", "known_errors": ["Against measurements, where the first method is judged by marks that were set beforehand.", "The enthalpy from undoped rutile to anatase, brookite and α-PbO₂-type TiO₂, in r²SCAN+rVV10, PBEsol, the LDA and HSE06: 3 changes are off by 169%, 287%, 240% and 305% of their mean size (mark 50%); the sign is right in 0, 0, 0 and 0 of 3 (mark 100%). That misses.", "No energy of splitting has a check against measurements.", "Every method here puts undoped anatase, brookite and α-PbO₂-type TiO₂ below rutile, though all three are measured to lie above it.", "In four cases, finer k-meshes moved these energies by up to 1.5 meV per formula unit (6% of that difference), and HSE06's by up to 4 meV (1% of that one).", "A doped cell is one arrangement, and not an average over them. So the arrangement, and the cell's shape, can decide the sign of a change, and of a trend with the share.", "The learned potential slightly favours polar forms. Of the first 135 cells that were searched again from another seed, two ended lower, by 1 and 4 meV per formula unit. "], "a_formula_unit_could_split_into": {"rutile TiO₂": 0.833, "corundum Al₂O₃": 0.083}, "the anatase phase's energy over the rutile one's, in meV per formula unit": {"r²SCAN+rVV10": -23.5, "PBEsol": -75.3, "LDA": -40.9, "HSE06": -109.6, "methods_agree_on_the_sign": "yes"}, "the α-PbO₂-type phase's energy over the rutile one's, in meV per formula unit": {"r²SCAN+rVV10": 2.6, "PBEsol": -3.1, "LDA": -6.6, "HSE06": 22.9, "methods_agree_on_the_sign": "no"}, "its energy over the compounds into which it could split, in meV per formula unit": {"r²SCAN+rVV10": 154.6, "PBEsol": 138.1, "LDA": 154.9, "HSE06": 132.2, "methods_agree_on_the_sign": "yes"}, "changes": {"from": "rutile TiO₂, stress-free", "the anatase phase's energy over the rutile one's, in meV per formula unit": {"r²SCAN+rVV10": -19.2, "PBEsol": -12.5, "LDA": -6.3, "HSE06": -18.3, "methods_agree_on_the_sign": "yes"}, "the α-PbO₂-type phase's energy over the rutile one's, in meV per formula unit": {"r²SCAN+rVV10": 29.2, "PBEsol": 19.3, "LDA": 21.9, "HSE06": 29.1, "methods_agree_on_the_sign": "yes"}}, "each_phase_in_r²SCAN+rVV10": {"rutile": {"space_group": "Pm", "a_b_c_A": [4.557, 4.557, 2.944], "volume_per_formula_unit_A3": 30.56, "mean_bond_A_and_coordination": {"Ti": [1.943, 5.7], "Al": [1.847, 4.9]}, "framework's_bonds": {"ideal": 69, "lost": 0, "new": 0}, "largest_shift_from_an_ideal_site_A": 0.45, "HSE06_gap_eV": 3.55}, "anatase": {"space_group": "C2/m", "a_b_c_A": [3.804, 3.659, 9.689], "volume_per_formula_unit_A3": 33.69, "mean_bond_A_and_coordination": {"Ti": [1.93, 5.7], "Al": [1.838, 4.9]}, "framework's_bonds": {"ideal": 69, "lost": 1, "new": 0}, "largest_shift_from_an_ideal_site_A": 1.21, "HSE06_gap_eV": 4.28}, "α-PbO₂-type": {"space_group": "P1", "a_b_c_A": [4.506, 5.449, 4.89], "volume_per_formula_unit_A3": 30.01, "mean_bond_A_and_coordination": {"Al": [1.906, 5.9], "Ti": [1.922, 5.2]}, "framework's_bonds": {"ideal": 69, "lost": 0, "new": 0}, "largest_shift_from_an_ideal_site_A": 0.46, "HSE06_gap_eV": 4.33}, "rutile TiO₂": {"space_group": "P4_2/mnm", "a_b_c_A": [4.584, 4.584, 2.951], "volume_per_formula_unit_A3": 31.0, "mean_bond_A_and_coordination": {"Ti": [1.954, 6.0]}, "framework's_bonds": {"ideal": 48, "lost": 0, "new": 0}, "largest_shift_from_an_ideal_site_A": 0.0, "HSE06_gap_eV": 3.4}, "corundum Al₂O₃": {"space_group": "R-3c", "a_b_c_A": [4.75, 4.75, 12.963], "volume_per_formula_unit_A3": 42.21, "mean_bond_A_and_coordination": {"Al": [1.899, 5.8]}, "framework's_bonds": {"ideal": 24, "lost": 0, "new": 0}, "largest_shift_from_an_ideal_site_A": 0.0, "HSE06_gap_eV": 8.2}}, "run_times": ["a search with the learned potential PET-MAD, 5 runs (10 to 35 atoms): 32 to 401 s each on 16 vCPUs (AMD EPYC, Intel Xeon).", "a search with the learned potential PET-MAD, 3 runs (35 atoms): 303 to 322 s each on 32 vCPUs (AMD EPYC).", "PBEsol relaxation in VASP, 17 runs (35 atoms): 171 to 585 s each on 32 vCPUs (AMD EPYC, Intel Xeon).", "PBEsol forces on displaced atoms in VASP, 12 runs (35 atoms): 1,040 to 3,192 s each on 32 vCPUs (AMD EPYC).", "r²SCAN+rVV10 relaxation in VASP, 5 runs (35 atoms): 870 to 1,879 s each on 32 vCPUs (AMD EPYC, Intel Xeon).", "PBEsol permittivity and Born charges by perturbation theory in VASP, 3 runs (35 atoms): 714 to 1,731 s each on 32 vCPUs (AMD EPYC).", "r²SCAN+rVV10 forces on displaced atoms in VASP, 10 runs (35 atoms): 663 to 1,425 s each on 32 vCPUs (AMD EPYC).", "r²SCAN+rVV10 relaxation under constant forces in VASP, 5 runs (35 atoms): 448 to 1,924 s each on 32 vCPUs (AMD EPYC, Intel Xeon).", "r²SCAN+rVV10 levels on a fine mesh in VASP (35 atoms): 505 s on 32 vCPUs (AMD EPYC).", "PBEsol relaxation under constant forces in VASP, 2 runs (35 atoms): 427 to 962 s each on 32 vCPUs (AMD EPYC).", "PBEsol levels on a fine mesh in VASP, 4 runs (35 atoms): 344 to 451 s each on 32 vCPUs (AMD EPYC).", "LDA relaxation in VASP, 3 runs (35 atoms): 445 to 515 s each on 32 vCPUs (AMD EPYC, Intel Xeon).", "LDA forces on displaced atoms in VASP, 5 runs (35 atoms): 343 to 1,173 s each on 32 vCPUs (AMD EPYC, Intel Xeon).", "LDA permittivity and Born charges by perturbation theory in VASP (35 atoms): 918 s on 32 vCPUs (AMD EPYC).", "LDA relaxation under constant forces in VASP, 2 runs (35 atoms): 595 to 728 s each on 32 vCPUs (AMD EPYC, Intel Xeon).", "LDA levels on a fine mesh in VASP (35 atoms): 190 s on 32 vCPUs (Intel Xeon).", "HSE06 single point in VASP, 5 runs (10 to 35 atoms): 59 to 1,814 s each on 32 vCPUs (AMD EPYC, Intel Xeon).", "dielectric-dependent hybrid single point in VASP (35 atoms): 1,220 s on 32 vCPUs (AMD EPYC).", "PBEsol relaxation in VASP, 6 runs (10 to 24 atoms): 11 to 577 s each on 16 vCPUs (AMD EPYC, Intel Xeon).", "PBEsol forces on displaced atoms in VASP, 8 runs (24 atoms): 512 to 931 s each on 16 vCPUs (AMD EPYC, Intel Xeon).", "r²SCAN+rVV10 relaxation in VASP, 2 runs (10 to 24 atoms): 203 to 1,492 s each on 16 vCPUs (AMD EPYC).", "PBEsol permittivity and Born charges by perturbation theory in VASP (24 atoms): 1,226 s on 16 vCPUs (AMD EPYC).", "r²SCAN+rVV10 forces on displaced atoms in VASP, 2 runs (24 atoms): 730 to 773 s each on 16 vCPUs (Intel Xeon).", "LDA relaxation in VASP, 2 runs (10 to 24 atoms): 18 to 877 s each on 16 vCPUs (AMD EPYC, Intel Xeon).", "LDA forces on displaced atoms in VASP (24 atoms): 286 s on 16 vCPUs (Intel Xeon).", "PBEsol levels on a fine mesh in VASP, 2 runs (10 to 24 atoms): 49 to 295 s each on 16 vCPUs (AMD EPYC, Intel Xeon)."]}